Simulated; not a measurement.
{"formula": "ZrV3O9", "space_group": "Cc", "property": "magnetic ground state among collinear orders", "method": {"name": "r²SCAN+U (U = 1 eV on V)", "program": "dft", "known_error": "On oxides and halides with a U in our tests, it told rightly whether a magnet has a net moment or is an antiferromagnet in 158 of 184, missed measured ordered moments by 0.3 μB on average, and gave an order to 10 of 11 that really have none. Its competing phases and elements may have used one too. Put on one zero, their energies agreed within 0.13 meV per atom in nine of ten, but about one magnetic run in fifty ended in another state."}, "notes": ["The moments are spins alone, and a site's is that within a sphere whose radius is about 0.4 of its atom's shortest bond.", "A label such as V1 counts that element's sites, in the structure's order.", "A U can give moments to a compound with one d electron that really has none, as it does the metal SrVO₃, and VO₂, whose ions really pair."], "caution": "Some of these results are doubtful; see the notes after them.", "values": {"magnetic_order": "ferromagnetic", "kind_of_order_is_decided_in_this_method": false, "net_moment_μB_per_formula_unit": 1.0, "magnetisation_T": 0.053, "site_moments_μB": {"V1": 0.58, "V2": 0.08, "V3": 0.13, "O1": -0.03, "O2": -0.03, "O5": -0.05}, "list_of_orders": [{"order": "parallel spins", "energy_meV_per_magnetic_atom": 0}, {"order": "spins opposed in none of the V1–V1 pairs at 5.42 Å and half at 6.34 Å", "energy_meV_per_magnetic_atom": 0.2}, {"order": "spins opposed in none of the V1–V1 pairs at 5.42 Å and all at 6.34 Å", "energy_meV_per_magnetic_atom": 0.7}, {"order": "spins opposed in half of the V1–V1 pairs at 5.42 Å and none at 6.34 Å", "energy_meV_per_magnetic_atom": 0.9}, {"order": "spins opposed in all of the V1–V1 pairs at 5.42 Å and half at 6.34 Å", "energy_meV_per_magnetic_atom": 1.6}]}, "structure": {"cell": {"a": 14.614, "b": 7.177, "c": 10.494, "beta": 126.59}, "sites": [["Zr", "4a", 0, 0.2435, 0], ["V", "4a", 0.129, 0.4064, 0.8186], ["V", "4a", 0.2542, 0.0427, 0.7554], ["V", "4a", 0.3637, 0.3983, 0.6741], ["O", "4a", 0.0266, 0.3528, 0.8423], ["O", "4a", 0.0914, 0.4563, 0.1613], ["O", "4a", 0.145, 0.0805, 0.1013], ["O", "4a", 0.2009, 0.1934, 0.822], ["O", "4a", 0.2461, 0.4896, 0.5034], ["O", "4a", 0.3241, 0.1718, 0.6957], ["O", "4a", 0.3489, 0.1059, 0.3998], ["O", "4a", 0.4028, 0.4698, 0.3316], ["O", "4a", 0.4698, 0.3779, 0.655]], "relaxed_in": "r²SCAN+U (U = 1 eV on V)", "starting_structure": "a calculated one from the Alexandria database"}, "ground_state": {"method": "r²SCAN+U", "program": "dft", "energy_above_hull_meV_per_atom": 49}, "notes_on_the_results": {"notes": ["By their coarse meshes of k-points, the list's energies can be several meV off.", "The magnetic order is undecided, since the lowest states are too close to rank with confidence. One of them has opposed spins and no net moment, and the values are for another.", "This is the lowest state found from ten collinear starts. The list's distances and energies, per magnetic atom, are from rougher runs with fewer k-points, on the structure relaxed from parallel spins. With the full k-points, and relaxed only where that promised a gain, the best other state lies 0.3 meV per magnetic atom higher. In the rougher runs, an opposed order at +1.8 meV per magnetic atom has a gap in r²SCAN+U that is 0.16 eV wider than parallel spins'. The list leaves out further states, from +1.0 up. The atoms that count as magnetic here are 1/3 of the V.", "The electrons with a U may settle in several states, and this is the lowest that a search found in this cell."]}}